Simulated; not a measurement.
{"formula": "PtCuAuZn", "space_group": "Pmmm", "property": "orbital make-up of the electronic states", "method": {"name": "r²SCAN, with Löwdin's projections of the states", "program": "our DFT code", "known_error": "In our tests on 61 crystals, our DFT code and VASP agreed within 0.05 eV on a centre and 1 point on a share nine times in ten, but another choice of orbitals often changes a share by 10 to 60% of itself, and typically moves a centre by 0.1 eV, or by 0.3 for an early metal's d and 0.7 for a metal's p."}, "notes": ["Our DFT code projects the states on free atoms' orbitals, made orthogonal by Löwdin's method, and our own script averages over energy, so counts and shares are approximate.", "A shell's centre is the mean energy of the middle 80% of its filled states, over all its element's atoms, and its marks are the means around their 10% and 90% points. Its count includes its share of the bonds, so a formally empty shell has one too.", "In our tests against measurement (in arXiv:1505.05245 and arXiv:2007.11150), r²SCAN put the d states of Zn and Cd 1.6 to 3.2 eV too high.", "Energies are from the Fermi level, and states are counted down to −12 eV, or −17 for Zn 3d. A shell may have gaps between its marks, so its centre is a mean and needn't be a level. Weight in a distant band can pull a mark far out, and the centre too.", "Densities of states are of both spins, and are converged to about 5%, except beside narrow peaks and in dips. Those at the Fermi level are averaged over about 0.1 eV, so beside a steep edge they take in its tail.", "These states are calculated without spin–orbit coupling, which would split Au 5d and Pt 5d."], "caution": "Some of these results are doubtful; see the notes after them.", "structure": {"cell": {"a": 3.643, "b": 3.916, "c": 4.018}, "sites": [["Pt", "1a", 0, 0, 0], ["Cu", "1d", 0.5, 0, 0.5], ["Au", "1g", 0, 0.5, 0.5], ["Zn", "1f", 0.5, 0.5, 0]], "relaxed_in": "r²SCAN", "starting_structure": "a calculated one from the Open Quantum Materials Database"}, "values": {"filled_shells": {"Pt 5d": {"electrons_per_atom": 9.3, "centre_eV": -3.28, "lower_mark_eV": -6.1, "upper_mark_eV": -1.5}, "Cu 3d": {"electrons_per_atom": 9.8, "centre_eV": -2.65, "lower_mark_eV": -4.4, "upper_mark_eV": -1.6}, "Au 5d": {"electrons_per_atom": 9.7, "centre_eV": -5.15, "lower_mark_eV": -6.9, "upper_mark_eV": -2.5}, "Zn 3d": {"electrons_per_atom": 10.0, "centre_eV": -7.58, "lower_mark_eV": -7.9, "upper_mark_eV": -6.4}}, "states_at_the_fermi_level_per_eV_per_atom": 0.19, "mean_states_per_eV_per_atom_in_ranges_from_the_fermi_level": {"−1.5 to 0 eV": 0.45, "−0.3 to 0 eV": 0.18, "0 to 0.3 eV": 0.19, "0 to 1.5 eV": 0.27}, "shares_at_the_fermi_level_percent": {"Pt 5d": 18, "Cu 3d": 10, "Au 5d": 5, "Zn 3d": 1, "the rest": 66}, "states_at_the_fermi_level_per_eV_per_atom_of_its_element": {"Pt 5d": 0.14, "Cu 3d": 0.078, "Au 5d": 0.039, "Zn 3d": 0.006}}, "ground_state": {"method": "r²SCAN", "program": "our DFT code", "energy_above_hull_meV_per_atom": 21, "magnetic_order": "none"}, "notes_on_the_results": {"notes": ["Within 1.5 eV of the Fermi level the density of states, per eV and atom and averaged over about 0.1 eV, is highest (1.09) at the lower end of that range. Within 1.5 eV of the Fermi level it is lowest (0.18) at −0.30 eV.", "The rest of the states lies in shells that aren't named, such as most elements' outer s, or in no orbital, as between the atoms. At the Fermi level it is so large that the named shells are a poor description. Most metals' empty p shells aren't projected on, so their neighbours' counts and shares take in part of that weight."]}, "run_times": {"this_property": ["Our DFT code, r²SCAN single point with density of states (4 atoms, 810 k-points, 4,896-point k-mesh for the density of states): 35 s on 4 vCPUs (AMD EPYC)."]}}